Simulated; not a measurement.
{"material": "amorphous Al₀.₈Si₀.₂O₀.₃₆N₀.₈₃ on GaN", "family": "amorphous insulators on GaN and silicon carbide", "design": {"channel": "GaN", "host": "Al", "guest": "Si", "share": 0.2, "nitrogen": 0.7}, "what": "one periodic stack of amorphous Al₀.₈Si₀.₂O₀.₃₆N₀.₈₃ and GaN(0001), with two interfaces", "formula": "Al53Ga120H18N179O26Si13", "method": "Quenched from the melt with the learned potential PET-MAD, and partly relaxed in r²SCAN with the channel's inner planes held. The barriers use this stack's line-up, HSE06 edges for the channel, and dielectric-dependent PBE0 edges for the vibrating glass. The channel is two mirrored halves, whose backs are capped with hydrogen and face each other across a gap.", "check_against_measurements": {"summary": "Barriers for holes were compared with 18 photoemission values from three groups, mostly of simple oxides on GaN. A change of insulator within one group's values was 0.63 eV off, against 1.03 eV for predicting no change, but among the metal oxides alone it was hardly better than predicting no change. Barriers for electrons failed the same check (1.6 eV off, no better than no change), and oxynitrides, the interface's own dipole and the other properties are unchecked.", "properties": {"barrier for holes": {"bar": "missed, with an error in a change of 0.63 eV, where 0.5 was allowed and predicting no change gives 1.03", "least_change_taken_as_resolved": "0.65 eV"}}, "failed": {"barrier for electrons": "an error in a change of 1.63 eV, against a bar of 0.50 and 1.60 for predicting no change"}}, "known_limit": "Against 12 measured cases on GaN and SiC, ten of this method's conduction edges were within about 0.8 eV, as often high as low. MgO's was about 3 eV too low, and that of an oxide of Al and Ti 1.5 eV too high. So a change in the barrier for electrons between insulators was no better than predicting none.", "caveats": ["By our own rule, a cell is partly crystallised if its cations' strongest Bragg peak is over half a perfect crystal's. Glassy ones have 0.15 to 0.4 of it, and some lie between.", "The hybrid's gaps of these glasses can miss those of real films by about 2 eV either way. Silica's is 9.9 eV against a measured 8.9 (Afanas'ev and Stesmans, 2000), and MgO's barriers on GaN are 2.3 eV for holes and 0.1 for electrons, against a measured 1.2 and 2.8 (Supardan and colleagues, 2019)."], "quench_ps": 13.8, "partly_crystallised": false, "strongest_bragg_peak_of_the_cations": 0.24, "barriers_ev": {"electrons": 1.752, "holes": -0.346}, "r2scan_gap_at_one_k_point_ev": 1.254, "largest_force_left_ev_angstrom": 0.047, "structure_from_learned_potential": {"lattice_angstrom": [[9.567, 5.524, 0.0], [-9.567, 5.524, 0.0], [0.0, 0.0, 47.068]], "sites_fractional": [["Ga", 0.9965, 0.4958, 0.5984], ["Ga", 0.1644, 0.8276, 0.595], ["Ga", 0.0034, 0.9973, 0.5958], ["Ga", 0.1677, 0.3361, 0.5998], ["Ga", 0.3455, 0.6803, 0.5954], ["Ga", 0.3381, 0.1689, 0.5986], ["Ga", 0.5008, 0.5033, 0.5916], ["Ga", 0.6788, 0.84, 0.5939], ["Ga", 0.4934, 0.9783, 0.5965], ["Ga", 0.6665, 0.3285, 0.5936], ["Ga", 0.8299, 0.6572, 0.5974], ["Ga", 0.839, 0.1676, 0.5945], ["N", 0.1677, 0.6611, 0.5828], ["N", 0.3355, 0.9989, 0.584], ["N", 0.1713, 0.1698, 0.5843], ["N", 0.3333, 0.5032, 0.5843], ["N", 0.5117, 0.8323, 0.5787], ["N", 0.5007, 0.335, 0.582], ["N", 0.6696, 0.6665, 0.5822], ["N", 0.8431, 0.0034, 0.5803], ["N", 0.6615, 0.156, 0.5841], ["N", 0.8332, 0.4956, 0.5818], ["N", 0.9972, 0.8267, 0.5828], ["N", 0.0059, 0.3362, 0.5826], ["Ga", 0.166, 0.665, 0.5412], ["Ga", 0.3338, 0.0002, 0.5415], ["Ga", 0.1671, 0.1676, 0.542], ["Ga", 0.3315, 0.5, 0.541], ["Ga", 0.5014, 0.8335, 0.539], ["Ga", 0.4994, 0.3323, 0.5402], ["Ga", 0.6682, 0.6677, 0.5403], ["Ga", 0.8348, 0.0005, 0.54], ["Ga", 0.6658, 0.164, 0.5412], ["Ga", 0.8346, 0.5003, 0.5408], ["Ga", 0.9994, 0.8326, 0.5411], ["Ga", 0.0016, 0.3346, 0.5414], ["N", 0.0, 0.5, 0.5273], ["N", 0.1667, 0.8333, 0.5273], ["N", 0.0, 0.0, 0.5273], ["N", 0.1667, 0.3333, 0.5273], ["N", 0.3333, 0.6667, 0.5273], ["N", 0.3333, 0.1667, 0.5273], ["N", 0.5, 0.5, 0.5273], ["N", 0.6667, 0.8333, 0.5273], ["N", 0.5, 0.0, 0.5273], ["N", 0.6667, 0.3333, 0.5273], ["N", 0.8333, 0.6667, 0.5273], ["N", 0.8333, 0.1667, 0.5273], ["Ga", 0.0, 0.5, 0.4858], ["Ga", 0.1667, 0.8333, 0.4858], ["Ga", 0.0, 0.0, 0.4858], ["Ga", 0.1667, 0.3333, 0.4858], ["Ga", 0.3333, 0.6667, 0.4858], ["Ga", 0.3333, 0.1667, 0.4858], ["Ga", 0.5, 0.5, 0.4858], ["Ga", 0.6667, 0.8333, 0.4858], ["Ga", 0.5, 0.0, 0.4858], ["Ga", 0.6667, 0.3333, 0.4858], ["Ga", 0.8333, 0.6667, 0.4858], ["Ga", 0.8333, 0.1667, 0.4858], ["N", 0.1667, 0.6667, 0.4722], ["N", 0.3333, 1.0, 0.4722], ["N", 0.1667, 0.1667, 0.4722], ["N", 0.3333, 0.5, 0.4722], ["N", 0.5, 0.8333, 0.4722], ["N", 0.5, 0.3333, 0.4722], ["N", 0.6667, 0.6667, 0.4722], ["N", 0.8333, 1.0, 0.4722], ["N", 0.6667, 0.1667, 0.4722], ["N", 0.8333, 0.5, 0.4722], ["N", 0.0, 0.8333, 0.4722], ["N", 1.0, 0.3333, 0.4722], ["Ga", 0.1667, 0.6667, 0.4306], ["Ga", 0.3333, 1.0, 0.4306], ["Ga", 0.1667, 0.1667, 0.4306], ["Ga", 0.3333, 0.5, 0.4306], ["Ga", 0.5, 0.8333, 0.4306], ["Ga", 0.5, 0.3333, 0.4306], ["Ga", 0.6667, 0.6667, 0.4306], ["Ga", 0.8333, 1.0, 0.4306], ["Ga", 0.6667, 0.1667, 0.4306], ["Ga", 0.8333, 0.5, 0.4306], ["Ga", 0.0, 0.8333, 0.4306], ["Ga", 1.0, 0.3333, 0.4306], ["N", 0.0, 0.5, 0.417], ["N", 0.1667, 0.8333, 0.417], ["N", 0.0, 0.0, 0.417], ["N", 0.1667, 0.3333, 0.417], ["N", 0.3333, 0.6667, 0.417], ["N", 0.3333, 0.1667, 0.417], ["N", 0.5, 0.5, 0.417], ["N", 0.6667, 0.8333, 0.417], ["N", 0.5, 0.0, 0.417], ["N", 0.6667, 0.3333, 0.417], ["N", 0.8333, 0.6667, 0.417], ["N", 0.8333, 0.1667, 0.417], ["Ga", 0.0, 0.5, 0.3754], ["Ga", 0.1667, 0.8333, 0.3754], ["Ga", 0.0, 0.0, 0.3754], ["Ga", 0.1667, 0.3333, 0.3754], ["Ga", 0.3333, 0.6667, 0.3754], ["Ga", 0.3333, 0.1667, 0.3754], ["Ga", 0.5, 0.5, 0.3754], ["Ga", 0.6667, 0.8333, 0.3754], ["Ga", 0.5, 0.0, 0.3754], ["Ga", 0.6667, 0.3333, 0.3754], ["Ga", 0.8333, 0.6667, 0.3754], ["Ga", 0.8333, 0.1667, 0.3754], ["N", 0.1667, 0.6667, 0.3618], ["N", 0.3333, 1.0, 0.3618], ["N", 0.1667, 0.1667, 0.3618], ["N", 0.3333, 0.5, 0.3618], ["N", 0.5, 0.8333, 0.3618], ["N", 0.5, 0.3333, 0.3618], ["N", 0.6667, 0.6667, 0.3618], ["N", 0.8333, 1.0, 0.3618], ["N", 0.6667, 0.1667, 0.3618], ["N", 0.8333, 0.5, 0.3618], ["N", 0.0, 0.8333, 0.3618], ["N", 1.0, 0.3333, 0.3618], ["H", 0.3333, 1.0, 0.3401], ["H", 0.1667, 0.1667, 0.3401], ["H", 0.3333, 0.5, 0.3401], ["H", 0.5, 0.8333, 0.3401], ["H", 0.6667, 0.6667, 0.3401], ["H", 0.6667, 0.1667, 0.3401], ["H", 0.8333, 0.5, 0.3401], ["H", 0.0, 0.8333, 0.3401], ["H", 1.0, 0.3333, 0.3401], ["Ga", 0.9981, 0.5051, 0.9989], ["Ga", 0.1682, 0.8391, 0.999], ["Ga", 0.002, 0.0044, 0.9989], ["Ga", 0.1697, 0.3366, 0.0005], ["Ga", 0.3347, 0.6718, 0.9998], ["Ga", 0.3374, 0.1736, 0.9992], ["Ga", 0.5027, 0.5042, 0.0009], ["Ga", 0.669, 0.8349, 0.9977], ["Ga", 0.4997, 0.001, 0.0011], ["Ga", 0.6676, 0.3374, 0.0017], ["Ga", 0.8382, 0.6748, 0.9991], ["Ga", 0.8365, 0.1682, 0.0031], ["N", 0.1664, 0.67, 0.0131], ["N", 0.3343, 0.0049, 0.0138], ["N", 0.168, 0.1697, 0.0136], ["N", 0.3358, 0.5041, 0.0135], ["N", 0.5033, 0.835, 0.0137], ["N", 0.5006, 0.3382, 0.0143], ["N", 0.6686, 0.6702, 0.013], ["N", 0.8341, 1.0, 0.0136], ["N", 0.6692, 0.1687, 0.0144], ["N", 0.8353, 0.5063, 0.0141], ["N", 0.003, 0.8398, 0.0137], ["N", 0.0025, 0.339, 0.0134], ["Ga", 0.1666, 0.6673, 0.0547], ["Ga", 0.333, 0.0004, 0.0551], ["Ga", 0.1668, 0.1664, 0.055], ["Ga", 0.3339, 0.5008, 0.0552], ["Ga", 0.5009, 0.8334, 0.055], ["Ga", 0.4995, 0.3335, 0.0555], ["Ga", 0.6674, 0.6675, 0.0548], ["Ga", 0.8334, 0.9988, 0.0552], ["Ga", 0.6665, 0.1666, 0.0557], ["Ga", 0.8342, 0.5014, 0.0552], ["Ga", 0.0007, 0.8341, 0.0549], ["Ga", 0.0009, 0.335, 0.0553], ["N", 0.0, 0.5, 0.0688], ["N", 0.1667, 0.8333, 0.0688], ["N", 0.0, 0.0, 0.0688], ["N", 0.1667, 0.3333, 0.0688], ["N", 0.3333, 0.6667, 0.0688], ["N", 0.3333, 0.1667, 0.0688], ["N", 0.5, 0.5, 0.0688], ["N", 0.6667, 0.8333, 0.0688], ["N", 0.5, 0.0, 0.0688], ["N", 0.6667, 0.3333, 0.0688], ["N", 0.8333, 0.6667, 0.0688], ["N", 0.8333, 0.1667, 0.0688], ["Ga", 0.0, 0.5, 0.1104], ["Ga", 0.1667, 0.8333, 0.1104], ["Ga", 0.0, 0.0, 0.1104], ["Ga", 0.1667, 0.3333, 0.1104], ["Ga", 0.3333, 0.6667, 0.1104], ["Ga", 0.3333, 0.1667, 0.1104], ["Ga", 0.5, 0.5, 0.1104], ["Ga", 0.6667, 0.8333, 0.1104], ["Ga", 0.5, 0.0, 0.1104], ["Ga", 0.6667, 0.3333, 0.1104], ["Ga", 0.8333, 0.6667, 0.1104], ["Ga", 0.8333, 0.1667, 0.1104], ["N", 0.1667, 0.6667, 0.124], ["N", 0.3333, 1.0, 0.124], ["N", 0.1667, 0.1667, 0.124], ["N", 0.3333, 0.5, 0.124], ["N", 0.5, 0.8333, 0.124], ["N", 0.5, 0.3333, 0.124], ["N", 0.6667, 0.6667, 0.124], ["N", 0.8333, 1.0, 0.124], ["N", 0.6667, 0.1667, 0.124], ["N", 0.8333, 0.5, 0.124], ["N", 0.0, 0.8333, 0.124], ["N", 1.0, 0.3333, 0.124], ["Ga", 0.1667, 0.6667, 0.1655], ["Ga", 0.3333, 1.0, 0.1655], ["Ga", 0.1667, 0.1667, 0.1655], ["Ga", 0.3333, 0.5, 0.1655], ["Ga", 0.5, 0.8333, 0.1655], ["Ga", 0.5, 0.3333, 0.1655], ["Ga", 0.6667, 0.6667, 0.1655], ["Ga", 0.8333, 1.0, 0.1655], ["Ga", 0.6667, 0.1667, 0.1655], ["Ga", 0.8333, 0.5, 0.1655], ["Ga", 0.0, 0.8333, 0.1655], ["Ga", 1.0, 0.3333, 0.1655], ["N", 0.0, 0.5, 0.1791], ["N", 0.1667, 0.8333, 0.1791], ["N", 0.0, 0.0, 0.1791], ["N", 0.1667, 0.3333, 0.1791], ["N", 0.3333, 0.6667, 0.1791], ["N", 0.3333, 0.1667, 0.1791], ["N", 0.5, 0.5, 0.1791], ["N", 0.6667, 0.8333, 0.1791], ["N", 0.5, 0.0, 0.1791], ["N", 0.6667, 0.3333, 0.1791], ["N", 0.8333, 0.6667, 0.1791], ["N", 0.8333, 0.1667, 0.1791], ["Ga", 0.0, 0.5, 0.2207], ["Ga", 0.1667, 0.8333, 0.2207], ["Ga", 0.0, 0.0, 0.2207], ["Ga", 0.1667, 0.3333, 0.2207], ["Ga", 0.3333, 0.6667, 0.2207], ["Ga", 0.3333, 0.1667, 0.2207], ["Ga", 0.5, 0.5, 0.2207], ["Ga", 0.6667, 0.8333, 0.2207], ["Ga", 0.5, 0.0, 0.2207], ["Ga", 0.6667, 0.3333, 0.2207], ["Ga", 0.8333, 0.6667, 0.2207], ["Ga", 0.8333, 0.1667, 0.2207], ["N", 0.1667, 0.6667, 0.2343], ["N", 0.3333, 1.0, 0.2343], ["N", 0.1667, 0.1667, 0.2343], ["N", 0.3333, 0.5, 0.2343], ["N", 0.5, 0.8333, 0.2343], ["N", 0.5, 0.3333, 0.2343], ["N", 0.6667, 0.6667, 0.2343], ["N", 0.8333, 1.0, 0.2343], ["N", 0.6667, 0.1667, 0.2343], ["N", 0.8333, 0.5, 0.2343], ["N", 0.0, 0.8333, 0.2343], ["N", 1.0, 0.3333, 0.2343], ["H", 0.3333, 1.0, 0.256], ["H", 0.1667, 0.1667, 0.256], ["H", 0.3333, 0.5, 0.256], ["H", 0.5, 0.8333, 0.256], ["H", 0.6667, 0.6667, 0.256], ["H", 0.6667, 0.1667, 0.256], ["H", 0.8333, 0.5, 0.256], ["H", 0.0, 0.8333, 0.256], ["H", 1.0, 0.3333, 0.256], ["N", 0.6793, 0.7072, 0.7779], ["Si", 0.5099, 0.2632, 0.6548], ["N", 0.3409, 0.1825, 0.9581], ["O", 0.0003, 0.8695, 0.9074], ["Si", 0.6555, 0.5488, 0.767], ["Al", 0.8152, 0.5026, 0.9452], ["Al", 0.528, 0.0385, 0.8984], ["N", 0.4995, 0.0055, 0.7246], ["O", 0.1684, 0.1118, 0.7609], ["Al", 0.4571, 0.7754, 0.8338], ["O", 0.5354, 0.4418, 0.7899], ["N", 0.1712, 0.3399, 0.959], ["N", 0.9717, 0.453, 0.8078], ["Al", 0.8333, 0.9967, 0.9423], ["O", 0.6522, 0.3364, 0.6329], ["O", 0.3119, 0.8656, 0.6771], ["Al", 0.0149, 0.3379, 0.8313], ["N", 0.367, 0.8796, 0.8231], ["Al", 0.3887, 0.0294, 0.8461], ["N", 0.6129, 0.96, 0.7736], ["Si", 0.4182, 0.0941, 0.7362], ["N", 0.336, 0.6724, 0.9587], ["Si", 0.3333, 0.166, 0.8935], ["Al", 0.6678, 0.1725, 0.9501], ["N", 0.0031, 0.0129, 0.9573], ["Al", 0.2348, 0.6291, 0.7503], ["N", 0.5562, 0.0798, 0.861], ["Al", 0.649, 0.6868, 0.8246], ["Al", 0.1745, 0.1639, 0.6524], ["Al", 0.2688, 0.1028, 0.7889], ["Al", 0.9158, 0.8071, 0.6562], ["O", 0.2097, 0.7208, 0.7204], ["Al", 0.7256, 0.8691, 0.6979], ["N", 0.8265, 0.0021, 0.9008], ["N", 0.0518, 0.453, 0.7447], ["Al", 0.9819, 0.988, 0.8875], ["Al", 0.1149, 0.0541, 0.7246], ["O", 0.7447, 0.8827, 0.7351], ["N", 0.1707, 0.8433, 0.9577], ["Si", 0.2633, 0.7596, 0.6496], ["N", 0.4274, 0.6977, 0.7374], ["N", 0.3498, 0.1995, 0.6385], ["N", 0.6671, 0.3329, 0.962], ["N", 0.8103, 0.4925, 0.7031], ["O", 0.5276, 0.256, 0.7241], ["Al", 0.4232, 0.5272, 0.7282], ["N", 0.181, 0.3536, 0.854], ["N", 0.3077, 0.2685, 0.8095], ["N", 0.2203, 0.5894, 0.6574], ["Al", 0.1245, 0.2412, 0.7646], ["N", 0.0149, 0.2492, 0.7932], ["Si", 0.3198, 0.5057, 0.6625], ["O", 0.1774, 0.6667, 0.9089], ["Al", 0.5884, 0.5062, 0.8887], ["N", 0.01, 0.3537, 0.6895], ["O", 0.3552, 0.655, 0.8617], ["N", 0.5343, 0.4986, 0.8509], ["Al", 0.8415, 0.1895, 0.8954], ["O", 0.8709, 0.1636, 0.6325], ["Al", 0.4346, 0.9365, 0.7834], ["Al", 0.9632, 0.9081, 0.8193], ["O", 0.7315, 0.0858, 0.8206], ["Si", 0.6214, 0.4146, 0.71], ["Al", 0.2037, 0.9376, 0.6863], ["Al", 0.5255, 0.3494, 0.9402], ["N", 0.4146, 0.0877, 0.7727], ["N", 0.9921, 0.5012, 0.9567], ["Al", 0.7837, 0.3936, 0.7965], ["N", 0.8043, 0.6341, 0.6376], ["Al", 0.667, 0.109, 0.7468], ["Al", 0.1705, 0.3449, 0.8933], ["N", 0.4149, 0.8167, 0.6294], ["N", 0.6521, 0.304, 0.8246], ["Al", 0.8067, 0.4751, 0.6523], ["Al", 0.3997, 0.8171, 0.7104], ["Al", 0.3322, 0.5077, 0.9471], ["N", 0.57, 0.4132, 0.6753], ["Si", 0.917, 0.1765, 0.7019], ["Si", 0.0643, 0.425, 0.656], ["O", 0.534, 0.144, 0.6693], ["N", 0.9892, 0.039, 0.8488], ["Al", 0.1893, 0.8097, 0.8068], ["Al", 0.8066, 0.0249, 0.8477], ["Al", 0.1857, 0.1877, 0.8403], ["Al", 0.8984, 0.3946, 0.7164], ["N", 0.8606, 0.236, 0.8577], ["N", 0.7719, 0.1859, 0.7131], ["Al", 0.3298, 0.6816, 0.8972], ["Al", 0.0074, 0.8458, 0.9437], ["N", 0.6442, 0.8393, 0.8487], ["Al", 0.5075, 0.3506, 0.825], ["Al", 0.3652, 0.5099, 0.8463], ["Si", 0.5407, 0.7971, 0.6496], ["Al", 0.1641, 0.6735, 0.945], ["N", 0.251, 0.9946, 0.7236], ["O", 0.8447, 0.172, 0.9606], ["O", 0.6204, 0.6774, 0.9034], ["N", 0.8597, 0.0345, 0.6814], ["N", 0.6938, 0.1711, 0.9137], ["Al", 0.6035, 0.0668, 0.691], ["Al", 0.6808, 0.6569, 0.9385], ["Al", 0.6411, 0.5973, 0.6608], ["N", 0.4312, 0.6121, 0.8123], ["Al", 0.3397, 0.0123, 0.9466], ["O", 0.0292, 0.7936, 0.6817], ["Al", 0.152, 0.3817, 0.7185], ["N", 0.1403, 0.9417, 0.81], ["Si", 0.6945, 0.1925, 0.8418], ["N", 0.2791, 0.4198, 0.7558], ["N", 0.4872, 0.6146, 0.6488], ["Al", 0.0068, 0.3423, 0.9477], ["N", 0.312, 0.1396, 0.8582], ["N", 0.7935, 0.2529, 0.7708], ["N", 0.7005, 0.8767, 0.6337], ["N", 0.6716, 0.8365, 0.9562], ["N", 0.5921, 0.5211, 0.7325], ["N", 0.1758, 0.3463, 0.6433], ["O", 0.7788, 0.513, 0.7722], ["O", 0.1752, 0.1749, 0.9054], ["N", 0.3715, 0.0529, 0.9091], ["Al", 0.8476, 0.8449, 0.7606], ["Al", 0.59, 0.7956, 0.7587], ["Al", 0.5042, 0.841, 0.9461], ["N", 0.9503, 0.4547, 0.6377], ["N", 0.9767, 0.8223, 0.7384], ["O", 0.1552, 0.7959, 0.6337], ["N", 0.9948, 0.9931, 0.6371], ["Si", 0.8533, 0.0209, 0.6457], ["N", 0.5023, 0.0034, 0.9605], ["Al", 0.373, 0.4482, 0.7899], ["N", 0.0391, 0.1842, 0.7267], ["O", 0.4961, 0.5065, 0.9576], ["Al", 0.8099, 0.0889, 0.7883], ["O", 0.8281, 0.744, 0.8282], ["N", 0.3129, 0.4569, 0.6966], ["Al", 0.1529, 0.8213, 0.7426], ["N", 0.6852, 0.4986, 0.9198], ["O", 0.1609, 0.0787, 0.6851], ["Al", 0.8848, 0.6984, 0.7075], ["O", 0.0108, 0.3029, 0.9111], ["N", 0.4947, 0.8493, 0.9066], ["O", 0.306, 0.5028, 0.9094], ["Si", 0.9729, 0.367, 0.7769], ["Al", 0.6411, 0.8361, 0.889], ["O", 0.4386, 0.3302, 0.9043], ["N", 0.5593, 0.8681, 0.6836], ["O", 0.8883, 0.97, 0.789], ["N", 0.7671, 0.7383, 0.6848], ["N", 0.8464, 0.6833, 0.9586], ["Al", 0.1729, 0.1747, 0.9468], ["N", 0.2365, 0.7727, 0.7727]]}, "structure_after_r2scan": {"lattice_angstrom": [[9.567, 5.524, 0.0], [-9.567, 5.524, 0.0], [0.0, 0.0, 47.068]], "sites_fractional": [["Ga", 0.9936, 0.4944, 0.5987], ["Ga", 0.162, 0.8262, 0.5951], ["Ga", 0.0004, 0.9961, 0.5961], ["Ga", 0.1656, 0.3356, 0.6002], ["Ga", 0.3428, 0.6796, 0.5957], ["Ga", 0.3358, 0.1683, 0.5986], ["Ga", 0.4996, 0.5032, 0.5925], ["Ga", 0.676, 0.8395, 0.5941], ["Ga", 0.4909, 0.9778, 0.5969], ["Ga", 0.6646, 0.3286, 0.5943], ["Ga", 0.8275, 0.6562, 0.5978], ["Ga", 0.8372, 0.1672, 0.5946], ["N", 0.1657, 0.6603, 0.5827], ["N", 0.3333, 0.9976, 0.584], ["N", 0.1687, 0.1691, 0.5843], ["N", 0.3316, 0.5027, 0.5844], ["N", 0.5092, 0.8319, 0.5788], ["N", 0.4991, 0.3347, 0.5821], ["N", 0.6679, 0.6664, 0.5823], ["N", 0.8407, 0.0027, 0.5803], ["N", 0.6601, 0.1561, 0.5842], ["N", 0.8313, 0.4949, 0.5819], ["N", 0.9954, 0.8262, 0.5828], ["N", 0.0041, 0.3356, 0.5827], ["Ga", 0.1657, 0.6648, 0.5414], ["Ga", 0.3337, 0.0001, 0.5417], ["Ga", 0.1667, 0.1676, 0.5422], ["Ga", 0.3314, 0.5, 0.5414], ["Ga", 0.5013, 0.8336, 0.5392], ["Ga", 0.4994, 0.3327, 0.5406], ["Ga", 0.668, 0.6675, 0.5406], ["Ga", 0.8346, 0.0005, 0.5401], ["Ga", 0.6654, 0.164, 0.5416], ["Ga", 0.8343, 0.5003, 0.541], ["Ga", 0.999, 0.8324, 0.5413], ["Ga", 0.0016, 0.3347, 0.5416], ["N", 0.0, 0.5, 0.5273], ["N", 0.1667, 0.8333, 0.5273], ["N", 0.0, 0.0, 0.5273], ["N", 0.1667, 0.3333, 0.5273], ["N", 0.3333, 0.6667, 0.5273], ["N", 0.3333, 0.1667, 0.5273], ["N", 0.5, 0.5, 0.5273], ["N", 0.6667, 0.8333, 0.5273], ["N", 0.5, 0.0, 0.5273], ["N", 0.6667, 0.3333, 0.5273], ["N", 0.8333, 0.6667, 0.5273], ["N", 0.8333, 0.1667, 0.5273], ["Ga", 0.0, 0.5, 0.4858], ["Ga", 0.1667, 0.8333, 0.4858], ["Ga", 0.0, 0.0, 0.4858], ["Ga", 0.1667, 0.3333, 0.4858], ["Ga", 0.3333, 0.6667, 0.4858], ["Ga", 0.3333, 0.1667, 0.4858], ["Ga", 0.5, 0.5, 0.4858], ["Ga", 0.6667, 0.8333, 0.4858], ["Ga", 0.5, 0.0, 0.4858], ["Ga", 0.6667, 0.3333, 0.4858], ["Ga", 0.8333, 0.6667, 0.4858], ["Ga", 0.8333, 0.1667, 0.4858], ["N", 0.1667, 0.6667, 0.4722], ["N", 0.3333, 1.0, 0.4722], ["N", 0.1667, 0.1667, 0.4722], ["N", 0.3333, 0.5, 0.4722], ["N", 0.5, 0.8333, 0.4722], ["N", 0.5, 0.3333, 0.4722], ["N", 0.6667, 0.6667, 0.4722], ["N", 0.8333, 1.0, 0.4722], ["N", 0.6667, 0.1667, 0.4722], ["N", 0.8333, 0.5, 0.4722], ["N", 0.0, 0.8333, 0.4722], ["N", 1.0, 0.3333, 0.4722], ["Ga", 0.1667, 0.6667, 0.4306], ["Ga", 0.3333, 1.0, 0.4306], ["Ga", 0.1667, 0.1667, 0.4306], ["Ga", 0.3333, 0.5, 0.4306], ["Ga", 0.5, 0.8333, 0.4306], ["Ga", 0.5, 0.3333, 0.4306], ["Ga", 0.6667, 0.6667, 0.4306], ["Ga", 0.8333, 1.0, 0.4306], ["Ga", 0.6667, 0.1667, 0.4306], ["Ga", 0.8333, 0.5, 0.4306], ["Ga", 0.0, 0.8333, 0.4306], ["Ga", 1.0, 0.3333, 0.4306], ["N", 0.0, 0.5, 0.417], ["N", 0.1667, 0.8333, 0.417], ["N", 0.0, 0.0, 0.417], ["N", 0.1667, 0.3333, 0.417], ["N", 0.3333, 0.6667, 0.417], ["N", 0.3333, 0.1667, 0.417], ["N", 0.5, 0.5, 0.417], ["N", 0.6667, 0.8333, 0.417], ["N", 0.5, 0.0, 0.417], ["N", 0.6667, 0.3333, 0.417], ["N", 0.8333, 0.6667, 0.417], ["N", 0.8333, 0.1667, 0.417], ["Ga", 0.0, 0.5, 0.3754], ["Ga", 0.1667, 0.8333, 0.3754], ["Ga", 0.0, 0.0, 0.3754], ["Ga", 0.1667, 0.3333, 0.3754], ["Ga", 0.3333, 0.6667, 0.3754], ["Ga", 0.3333, 0.1667, 0.3754], ["Ga", 0.5, 0.5, 0.3754], ["Ga", 0.6667, 0.8333, 0.3754], ["Ga", 0.5, 0.0, 0.3754], ["Ga", 0.6667, 0.3333, 0.3754], ["Ga", 0.8333, 0.6667, 0.3754], ["Ga", 0.8333, 0.1667, 0.3754], ["N", 0.1667, 0.6667, 0.3618], ["N", 0.3333, 1.0, 0.3618], ["N", 0.1667, 0.1667, 0.3618], ["N", 0.3333, 0.5, 0.3618], ["N", 0.5, 0.8333, 0.3618], ["N", 0.5, 0.3333, 0.3618], ["N", 0.6667, 0.6667, 0.3618], ["N", 0.8333, 1.0, 0.3618], ["N", 0.6667, 0.1667, 0.3618], ["N", 0.8333, 0.5, 0.3618], ["N", 0.0, 0.8333, 0.3618], ["N", 1.0, 0.3333, 0.3618], ["H", 0.3333, 1.0, 0.3401], ["H", 0.1667, 0.1667, 0.3401], ["H", 0.3333, 0.5, 0.3401], ["H", 0.5, 0.8333, 0.3401], ["H", 0.6667, 0.6667, 0.3401], ["H", 0.6667, 0.1667, 0.3401], ["H", 0.8333, 0.5, 0.3401], ["H", 0.0, 0.8333, 0.3401], ["H", 1.0, 0.3333, 0.3401], ["Ga", 0.9953, 0.5031, 0.9987], ["Ga", 0.1652, 0.8372, 0.9991], ["Ga", 0.9993, 0.0024, 0.9989], ["Ga", 0.1667, 0.3346, 0.0006], ["Ga", 0.3321, 0.6701, 0.9998], ["Ga", 0.3349, 0.1722, 0.9993], ["Ga", 0.5001, 0.5024, 0.0008], ["Ga", 0.6661, 0.8327, 0.9978], ["Ga", 0.4973, 0.9991, 0.0011], ["Ga", 0.6651, 0.3355, 0.0015], ["Ga", 0.8356, 0.6729, 0.999], ["Ga", 0.8339, 0.1665, 0.003], ["N", 0.164, 0.6683, 0.0131], ["N", 0.3319, 0.0033, 0.0139], ["N", 0.1656, 0.1681, 0.0137], ["N", 0.3336, 0.5025, 0.0135], ["N", 0.5009, 0.8331, 0.0138], ["N", 0.4987, 0.3371, 0.0143], ["N", 0.6662, 0.6681, 0.0131], ["N", 0.8318, 0.9986, 0.0136], ["N", 0.667, 0.1672, 0.0145], ["N", 0.8329, 0.5045, 0.0139], ["N", 0.0005, 0.838, 0.0137], ["N", 0.9999, 0.3373, 0.0134], ["Ga", 0.1662, 0.6671, 0.0547], ["Ga", 0.3326, 0.0003, 0.055], ["Ga", 0.1665, 0.1662, 0.055], ["Ga", 0.3336, 0.5006, 0.0551], ["Ga", 0.5006, 0.8332, 0.055], ["Ga", 0.4993, 0.3336, 0.0555], ["Ga", 0.6671, 0.6672, 0.0547], ["Ga", 0.8331, 0.9987, 0.0551], ["Ga", 0.6663, 0.1665, 0.0557], ["Ga", 0.834, 0.5013, 0.055], ["Ga", 0.0003, 0.834, 0.0549], ["Ga", 0.0006, 0.3349, 0.0552], ["N", 0.0, 0.5, 0.0688], ["N", 0.1667, 0.8333, 0.0688], ["N", 0.0, 0.0, 0.0688], ["N", 0.1667, 0.3333, 0.0688], ["N", 0.3333, 0.6667, 0.0688], ["N", 0.3333, 0.1667, 0.0688], ["N", 0.5, 0.5, 0.0688], ["N", 0.6667, 0.8333, 0.0688], ["N", 0.5, 0.0, 0.0688], ["N", 0.6667, 0.3333, 0.0688], ["N", 0.8333, 0.6667, 0.0688], ["N", 0.8333, 0.1667, 0.0688], ["Ga", 0.0, 0.5, 0.1104], ["Ga", 0.1667, 0.8333, 0.1104], ["Ga", 0.0, 0.0, 0.1104], ["Ga", 0.1667, 0.3333, 0.1104], ["Ga", 0.3333, 0.6667, 0.1104], ["Ga", 0.3333, 0.1667, 0.1104], ["Ga", 0.5, 0.5, 0.1104], ["Ga", 0.6667, 0.8333, 0.1104], ["Ga", 0.5, 0.0, 0.1104], ["Ga", 0.6667, 0.3333, 0.1104], ["Ga", 0.8333, 0.6667, 0.1104], ["Ga", 0.8333, 0.1667, 0.1104], ["N", 0.1667, 0.6667, 0.124], ["N", 0.3333, 1.0, 0.124], ["N", 0.1667, 0.1667, 0.124], ["N", 0.3333, 0.5, 0.124], ["N", 0.5, 0.8333, 0.124], ["N", 0.5, 0.3333, 0.124], ["N", 0.6667, 0.6667, 0.124], ["N", 0.8333, 1.0, 0.124], ["N", 0.6667, 0.1667, 0.124], ["N", 0.8333, 0.5, 0.124], ["N", 0.0, 0.8333, 0.124], ["N", 1.0, 0.3333, 0.124], ["Ga", 0.1667, 0.6667, 0.1655], ["Ga", 0.3333, 1.0, 0.1655], ["Ga", 0.1667, 0.1667, 0.1655], ["Ga", 0.3333, 0.5, 0.1655], ["Ga", 0.5, 0.8333, 0.1655], ["Ga", 0.5, 0.3333, 0.1655], ["Ga", 0.6667, 0.6667, 0.1655], ["Ga", 0.8333, 1.0, 0.1655], ["Ga", 0.6667, 0.1667, 0.1655], ["Ga", 0.8333, 0.5, 0.1655], ["Ga", 0.0, 0.8333, 0.1655], ["Ga", 1.0, 0.3333, 0.1655], ["N", 0.0, 0.5, 0.1791], ["N", 0.1667, 0.8333, 0.1791], ["N", 0.0, 0.0, 0.1791], ["N", 0.1667, 0.3333, 0.1791], ["N", 0.3333, 0.6667, 0.1791], ["N", 0.3333, 0.1667, 0.1791], ["N", 0.5, 0.5, 0.1791], ["N", 0.6667, 0.8333, 0.1791], ["N", 0.5, 0.0, 0.1791], ["N", 0.6667, 0.3333, 0.1791], ["N", 0.8333, 0.6667, 0.1791], ["N", 0.8333, 0.1667, 0.1791], ["Ga", 0.0, 0.5, 0.2207], ["Ga", 0.1667, 0.8333, 0.2207], ["Ga", 0.0, 0.0, 0.2207], ["Ga", 0.1667, 0.3333, 0.2207], ["Ga", 0.3333, 0.6667, 0.2207], ["Ga", 0.3333, 0.1667, 0.2207], ["Ga", 0.5, 0.5, 0.2207], ["Ga", 0.6667, 0.8333, 0.2207], ["Ga", 0.5, 0.0, 0.2207], ["Ga", 0.6667, 0.3333, 0.2207], ["Ga", 0.8333, 0.6667, 0.2207], ["Ga", 0.8333, 0.1667, 0.2207], ["N", 0.1667, 0.6667, 0.2343], ["N", 0.3333, 1.0, 0.2343], ["N", 0.1667, 0.1667, 0.2343], ["N", 0.3333, 0.5, 0.2343], ["N", 0.5, 0.8333, 0.2343], ["N", 0.5, 0.3333, 0.2343], ["N", 0.6667, 0.6667, 0.2343], ["N", 0.8333, 1.0, 0.2343], ["N", 0.6667, 0.1667, 0.2343], ["N", 0.8333, 0.5, 0.2343], ["N", 0.0, 0.8333, 0.2343], ["N", 1.0, 0.3333, 0.2343], ["H", 0.3333, 1.0, 0.256], ["H", 0.1667, 0.1667, 0.256], ["H", 0.3333, 0.5, 0.256], ["H", 0.5, 0.8333, 0.256], ["H", 0.6667, 0.6667, 0.256], ["H", 0.6667, 0.1667, 0.256], ["H", 0.8333, 0.5, 0.256], ["H", 0.0, 0.8333, 0.256], ["H", 1.0, 0.3333, 0.256], ["N", 0.6688, 0.7042, 0.7778], ["Si", 0.5056, 0.2631, 0.655], ["N", 0.337, 0.1802, 0.9584], ["O", 0.9932, 0.865, 0.9073], ["Si", 0.6468, 0.5463, 0.7673], ["Al", 0.8102, 0.4997, 0.9449], ["Al", 0.5206, 0.0346, 0.8984], ["N", 0.4909, 0.0037, 0.7244], ["O", 0.1576, 0.1054, 0.7616], ["Al", 0.4467, 0.7697, 0.8341], ["O", 0.527, 0.4392, 0.79], ["N", 0.1659, 0.3367, 0.9592], ["N", 0.9644, 0.4515, 0.8078], ["Al", 0.8278, 0.9916, 0.9424], ["O", 0.6486, 0.3393, 0.6333], ["O", 0.3057, 0.8657, 0.6771], ["Al", 0.005, 0.3333, 0.8313], ["N", 0.3557, 0.8726, 0.8236], ["Al", 0.3743, 0.0209, 0.8468], ["N", 0.6029, 0.9579, 0.7733], ["Si", 0.4094, 0.0913, 0.7366], ["N", 0.3309, 0.6695, 0.9587], ["Si", 0.325, 0.1614, 0.8939], ["Al", 0.6633, 0.1685, 0.9499], ["N", 0.9989, 0.0096, 0.9573], ["Al", 0.2247, 0.6291, 0.7502], ["N", 0.5442, 0.0771, 0.8612], ["Al", 0.6384, 0.6823, 0.8244], ["Al", 0.1704, 0.1627, 0.6527], ["Al", 0.2589, 0.0967, 0.7894], ["Al", 0.9089, 0.805, 0.6566], ["O", 0.2014, 0.7216, 0.7205], ["Al", 0.7184, 0.8666, 0.6983], ["N", 0.8183, 0.9946, 0.9014], ["N", 0.0449, 0.451, 0.7447], ["Al", 0.9666, 0.9756, 0.8865], ["Al", 0.1058, 0.051, 0.7252], ["O", 0.7356, 0.8795, 0.7352], ["N", 0.166, 0.8407, 0.9577], ["Si", 0.2586, 0.7584, 0.65], ["N", 0.4169, 0.6939, 0.7376], ["N", 0.3458, 0.199, 0.6383], ["N", 0.6631, 0.3293, 0.9617], ["N", 0.8028, 0.4887, 0.702], ["O", 0.5201, 0.253, 0.724], ["Al", 0.4144, 0.5238, 0.729], ["N", 0.1718, 0.3483, 0.8542], ["N", 0.3003, 0.2632, 0.8101], ["N", 0.2155, 0.588, 0.6575], ["Al", 0.1161, 0.2361, 0.7653], ["N", 0.0048, 0.2452, 0.7933], ["Si", 0.3147, 0.504, 0.6631], ["O", 0.1722, 0.6658, 0.909], ["Al", 0.5808, 0.501, 0.8886], ["N", 0.0029, 0.3501, 0.6897], ["O", 0.3472, 0.6491, 0.8622], ["N", 0.5261, 0.4935, 0.8511], ["Al", 0.8344, 0.1814, 0.8952], ["O", 0.8689, 0.1624, 0.6324], ["Al", 0.4245, 0.9325, 0.784], ["Al", 0.953, 0.9026, 0.8192], ["O", 0.7169, 0.081, 0.8201], ["Si", 0.6125, 0.4118, 0.7102], ["Al", 0.1951, 0.9338, 0.6869], ["Al", 0.521, 0.3449, 0.9398], ["N", 0.4059, 0.0841, 0.7729], ["N", 0.988, 0.4983, 0.9565], ["Al", 0.7763, 0.3916, 0.7967], ["N", 0.7985, 0.6321, 0.6378], ["Al", 0.657, 0.1079, 0.7471], ["Al", 0.1636, 0.3393, 0.8935], ["N", 0.41, 0.815, 0.6294], ["N", 0.6445, 0.3015, 0.8247], ["Al", 0.805, 0.4757, 0.6537], ["Al", 0.3919, 0.8151, 0.7109], ["Al", 0.3268, 0.5041, 0.9472], ["N", 0.5598, 0.4107, 0.6756], ["Si", 0.9089, 0.173, 0.7023], ["Si", 0.059, 0.4228, 0.6566], ["O", 0.5318, 0.1435, 0.6687], ["N", 0.9787, 0.0335, 0.8487], ["Al", 0.1781, 0.8013, 0.8073], ["Al", 0.796, 0.0218, 0.8464], ["Al", 0.1768, 0.1824, 0.8408], ["Al", 0.8909, 0.3911, 0.7168], ["N", 0.8495, 0.2255, 0.8575], ["N", 0.7642, 0.1837, 0.7132], ["Al", 0.3232, 0.6768, 0.8974], ["Al", 0.0025, 0.8427, 0.9435], ["N", 0.6353, 0.8363, 0.8487], ["Al", 0.5022, 0.3488, 0.8249], ["Al", 0.3571, 0.5045, 0.8466], ["Si", 0.5352, 0.7959, 0.65], ["Al", 0.1594, 0.6711, 0.9449], ["N", 0.2423, 0.9928, 0.7239], ["O", 0.8403, 0.1694, 0.961], ["O", 0.6127, 0.6727, 0.9035], ["N", 0.8521, 0.0321, 0.6815], ["N", 0.6879, 0.1641, 0.9136], ["Al", 0.5966, 0.0653, 0.6914], ["Al", 0.6752, 0.6528, 0.9383], ["Al", 0.6344, 0.5945, 0.6613], ["N", 0.4231, 0.6076, 0.8127], ["Al", 0.3356, 0.0098, 0.947], ["O", 0.0216, 0.7903, 0.6819], ["Al", 0.1454, 0.378, 0.7194], ["N", 0.1288, 0.9334, 0.8097], ["Si", 0.6826, 0.1872, 0.8418], ["N", 0.2711, 0.4123, 0.7559], ["N", 0.4817, 0.6133, 0.6488], ["Al", 0.0009, 0.338, 0.9475], ["N", 0.2963, 0.1288, 0.8591], ["N", 0.7857, 0.2512, 0.7707], ["N", 0.6946, 0.8769, 0.6337], ["N", 0.6661, 0.8321, 0.9564], ["N", 0.5848, 0.5187, 0.7326], ["N", 0.1717, 0.3453, 0.6434], ["O", 0.7702, 0.5105, 0.7723], ["O", 0.1734, 0.1758, 0.9064], ["N", 0.3653, 0.0497, 0.9096], ["Al", 0.8379, 0.8421, 0.7608], ["Al", 0.5802, 0.7936, 0.7588], ["Al", 0.4995, 0.8383, 0.946], ["N", 0.9456, 0.4524, 0.6379], ["N", 0.9673, 0.8204, 0.7385], ["O", 0.1501, 0.7923, 0.6334], ["N", 0.989, 0.9909, 0.6372], ["Si", 0.8483, 0.0196, 0.646], ["N", 0.498, 0.0004, 0.9607], ["Al", 0.3635, 0.4427, 0.7903], ["N", 0.0312, 0.18, 0.7269], ["O", 0.4905, 0.5034, 0.9579], ["Al", 0.7993, 0.0865, 0.788], ["O", 0.8173, 0.7388, 0.8281], ["N", 0.3057, 0.454, 0.6971], ["Al", 0.1444, 0.8206, 0.7432], ["N", 0.68, 0.4954, 0.9197], ["O", 0.1541, 0.0761, 0.6851], ["Al", 0.8773, 0.6961, 0.7078], ["O", 0.0034, 0.2961, 0.9112], ["N", 0.4875, 0.8453, 0.9067], ["O", 0.2977, 0.4981, 0.9098], ["Si", 0.965, 0.3647, 0.777], ["Al", 0.633, 0.8314, 0.8889], ["O", 0.4347, 0.3262, 0.9043], ["N", 0.5528, 0.8666, 0.6838], ["O", 0.878, 0.9659, 0.7894], ["N", 0.7606, 0.7368, 0.6849], ["N", 0.8417, 0.6802, 0.9584], ["Al", 0.1686, 0.1719, 0.9468], ["N", 0.227, 0.77, 0.7729]]}, "definitions": "The barrier for holes is the channel's valence edge less the insulator's, and that for electrons is the insulator's conduction edge less the channel's. By our own rule, the glass's valence edge passes over one filled level for every 20 anions, which in oxides usually puts it 0.2 to 0.7 eV under the highest, and with nitrogen can put it further. Its conduction edge passes over up to as many empty levels that are spread over fewer than ten atoms.", "run_times": ["r²SCAN and HSE06 on the channel's crystal (4 atoms): 11 s on 16 vCPUs (Intel Xeon).", "melt, quench and vibrations of the glass with PET-MAD, 6 runs (131 atoms): 1,709 to 1,812 s each on 4 vCPUs (Intel Xeon).", "r²SCAN relaxation of the glass in the DFT code, 6 runs (131 atoms): 104 to 210 s each on 16 vCPUs (AMD EPYC, Intel Xeon).", "levels of the glass in the DFT code, once with HSE06 and twice with dielectric-dependent PBE0, 6 runs (131 atoms): 132 to 283 s each on 16 vCPUs (AMD EPYC).", "melt and quench of the insulator on the channel with PET-MAD, 10 runs (319 atoms): 849 to 1,634 s each on 16 vCPUs (AMD EPYC, Intel Xeon).", "r²SCAN relaxation of the stack in the DFT code, 10 runs (409 atoms): 295 to 2,031 s each on 16 vCPUs (AMD EPYC, Intel Xeon)."]}